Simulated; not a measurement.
{"series": "Capture at the levels of As_Si–v_Si in silicon", "what_changes": "the charge", "about": "These values are gathered from the members' own records, and the series may have further members that aren't given here. A pair of members is compared in the methods that have both. The methods disagree on it if two put it in opposite orders, each by more than any stated margin, and it's otherwise too close to tell if one is within that margin. Signs are counted likewise. A percentage is null where the mean size is within the margin. Agreement between methods doesn't show that they're right.", "quantities": [{"quantity": "the level above the valence band, in eV", "methods_and_checks": ["DFT, in supercells of 120 to 224 sites, with the screened hybrid HSE06, r²SCAN with 1/ε∞ of exact exchange (DD-r²SCAN), the middle-range hybrid HISS and plain r²SCAN. Each has its own band edges and its own curves, along the line between the two charges' minima. A small v is a vacancy. HSE06's levels passed their lab check, missing 55 measured ones, mostly in Si, Ge and GaN, by 0.13 eV on average (10% of the gap), while HISS's and r²SCAN's failed it. HSE06's differences within a host missed by 0.14 eV, nearly their own mean size, its only three in oxides were about 0.4 eV too shallow, and no gate oxide or silicon nitride was checked."], "members": [{"member": "(+1/0)", "note": "Its own record has further notes.", "HSE06": 0.2, "HISS": 0.31}, {"member": "(0/-1)", "note": "Its own record has further notes.", "HSE06": 0.8, "DD-r²SCAN": 0.83, "HISS": 1.16, "r²SCAN": 0.59}], "agreement": {"margin": 0.03, "all methods": {"on_each_member's_sign": {"agree": 2, "disagree": 0}, "on_each_pair's_order": {"agree": 1, "disagree": 0}}, "HISS against HSE06": {"on_each_member's_sign": {"agree": 2, "disagree": 0}, "on_each_pair's_order": {"agree": 1, "disagree": 0}, "mean_difference": 0.235, "mean_absolute_difference_as_percent_of_the_mean_size": 47.0, "mean_absolute_difference_in_changes_between_members_as_percent_of_their_mean_size": 41.7}}}, {"quantity": "the mean of the two charges' relaxation energies, in eV", "methods_and_checks": ["DFT, in supercells of 120 to 224 sites, with the screened hybrid HSE06, r²SCAN with 1/ε∞ of exact exchange (DD-r²SCAN), the middle-range hybrid HISS and plain r²SCAN. Each has its own band edges and its own curves, along the line between the two charges' minima. A small v is a vacancy. These missed their lab check: 20 in HSE06, mostly in GaN, were too large by 0.17 eV on average (53% of their mean), as an offset and not a factor, though changes within a host were good to 28%."], "members": [{"member": "(+1/0)", "note": "Its own record has further notes.", "HSE06": 0.14, "HISS": 0.18}, {"member": "(0/-1)", "note": "Its own record has further notes.", "HSE06": 0.29, "DD-r²SCAN": 0.29, "HISS": 0.34, "r²SCAN": 0.24}], "agreement": {"margin": 0.03, "all methods": {"on_each_member's_sign": {"agree": 2, "disagree": 0}, "on_each_pair's_order": {"agree": 1, "disagree": 0}}, "HISS against HSE06": {"on_each_member's_sign": {"agree": 2, "disagree": 0}, "on_each_pair's_order": {"agree": 1, "disagree": 0}, "mean_difference": 0.045, "mean_absolute_difference_as_percent_of_the_mean_size": 20.9, "mean_absolute_difference_in_changes_between_members_as_percent_of_their_mean_size": 6.7}}}]}